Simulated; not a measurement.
{"material": "amorphous Si₇₃Ti₁₇B₁₀ oxide", "family": "silicate glasses and oxynitrides", "design": {"base": "Si", "second": "Ti", "second_percent": 17, "third": "B", "third_percent": 10, "fourth": null, "fourth_percent": 0, "nitrogen": 0}, "nominal_atomic_percent": {"B": 3.39, "O": 66.1, "Si": 24.75, "Ti": 5.76}, "method": "One cell of this glass, which learned potentials quenched from the melt and DFT then relaxed. One cell's values scatter about the glass's. Springs kept the hot anions from pairing. So fast a quench leaves more disorder than a real glass has, and the composition may really crystallise or unmix. VASP then calculated the cells in r²SCAN+rVV10 at one k-point, without spin. A cell counts as relaxed if no force is over 0.15 eV/Å. A learned potential proposes how the ions follow a strain or a field, and directions in which it slides are pinned. That can leave one cell's modulus a fifth too high. The moduli are Voigt's averages, an upper bound. Neighbours are counted within 1.32 times the cation's usual distance to its three nearest anions, and their means are over the cations. The mean bond length averages each kind of bond's median. The formation energy is from the elements' crystals and molecules, whose runs had their own cutoff and k-meshes, with no correction. The electrons' responses are plain r²SCAN's. The spectrum is of independent electrons on a finer mesh, with the empty bands raised by HSE06's shift. Tauc's line is fitted where α is 30,000 to 200,000 per cm, and no gap is given where it ends well below the cells' lowest transitions. The index is at 633 nm, from ε∞ in a finite field, with that spectrum's dispersion.", "check_against_measurements": {"summary": "Against measurements on dense films and bulk glasses of oxides and oxynitrides, this method's mean error, and its root-mean-square error in a change, were: density 1% low and 5% (45 cases); Young's modulus 18% low and 21% (29 cases); index 1% high and 3% (34 cases); dielectric constant κ 3% low and 37% (76 cases); Tauc gap 13% low and 23% (31 cases, and 1 with no value). Over amorphous materials of all sorts, they were 1% high and 2% for 50 bond lengths, and 1% high and 13% for 53 coordination numbers. No formation energy or thermal conductivity was compared.", "properties": {"density": {"bar": "met", "least_change_taken_as_resolved": "12%"}, "Young's modulus": {"bar": "missed, with an error in a change of 21% (23% among films), against a bar of 11% and 64% for predicting no change", "least_change_taken_as_resolved": "26%"}, "refractive index": {"bar": "missed, with an error in a change of 4.1% among films, against a bar of 3.5% and 19% for predicting no change", "least_change_taken_as_resolved": "7%"}, "dielectric constant κ": {"bar": "missed, with an error in a change of 37% (45% among films), against a bar of 15% and 90% for predicting no change", "least_change_taken_as_resolved": "57%"}, "Tauc gap": {"bar": "missed, with an error in a change of 23%, against a bar of 9% and 39% for predicting no change", "least_change_taken_as_resolved": "26%"}, "mean bond length": {"bar": "missed, with an error in a change of 2.7% among films, against a bar of 2% and 22% for predicting no change", "least_change_taken_as_resolved": "4%"}, "mean coordination number": {"bar": "missed, with an error in a change of 13% (15% among films), against a bar of 10% and 69% for predicting no change", "least_change_taken_as_resolved": "17%"}}}, "atoms_in_the_cell": {"B": 4, "O": 68, "Si": 25, "Ti": 6}, "density_g_per_cm3": 2.508, "youngs_modulus_gpa": 63.527, "mean_coordination": 4.0, "mean_bond_length_angstrom": 1.646, "formation_energy_ev_per_atom": -2.952, "static_dielectric_constant": 5.356, "refractive_index": 1.612, "tauc_gap_ev": 5.012, "bulk_modulus_gpa": 33.761, "shear_modulus_gpa": 26.773, "electronic_dielectric_constant": 2.543, "hse06_gap_between_levels_at_gamma_ev": 4.429, "failures": [], "structure_from_the_learned_potential": {"cubic_cell_side_angstrom": 11.251, "positions_angstrom": {"B": [[10.02, 8.504, 10.924], [5.231, 3.69, 10.973], [8.505, 7.694, 9.233], [0.778, 5.22, 6.868]], "O": [[10.586, 1.698, 5.826], [3.463, 7.466, 7.115], [9.616, 3.201, 3.339], [6.421, 0.141, 2.429], [4.893, 2.514, 0.317], [10.45, 4.73, 10.334], [5.431, 8.494, 8.431], [10.848, 7.796, 0.47], [9.823, 7.792, 9.688], [8.238, 3.332, 0.523], [6.91, 3.357, 2.785], [9.507, 9.705, 11.169], [11.127, 1.067, 3.073], [2.451, 1.56, 1.002], [1.089, 9.119, 2.267], [1.157, 3.141, 2.635], [5.999, 4.598, 0.397], [8.825, 3.519, 6.697], [5.519, 6.983, 3.081], [1.945, 2.414, 7.609], [6.825, 9.575, 4.091], [2.247, 2.205, 4.959], [10.404, 7.536, 3.058], [10.822, 2.732, 0.886], [2.591, 4.525, 0.703], [1.904, 0.064, 6.483], [3.786, 6.977, 1.016], [11.0, 7.5, 5.638], [7.422, 7.648, 10.087], [8.247, 10.411, 8.995], [8.179, 3.156, 9.211], [3.994, 4.816, 7.41], [1.77, 8.914, 4.847], [8.629, 7.978, 4.895], [0.428, 5.813, 8.063], [9.245, 1.031, 10.613], [6.805, 5.293, 4.714], [7.096, 10.742, 0.042], [10.7, 2.444, 8.31], [5.615, 8.945, 1.323], [1.689, 6.456, 10.536], [8.053, 1.227, 7.357], [8.407, 0.47, 4.161], [8.046, 5.417, 2.102], [2.357, 11.073, 3.45], [5.93, 0.008, 7.815], [0.649, 9.276, 7.315], [3.595, 8.767, 2.981], [3.0, 9.727, 8.396], [5.947, 0.534, 5.107], [8.067, 7.509, 7.95], [4.108, 1.36, 6.646], [7.697, 9.859, 6.517], [1.021, 0.26, 8.895], [6.168, 7.65, 5.668], [4.465, 9.87, 6.289], [10.704, 10.127, 5.09], [4.228, 5.991, 5.079], [6.263, 3.393, 7.493], [4.041, 1.85, 2.802], [1.331, 6.523, 1.882], [6.056, 5.873, 8.517], [0.077, 4.182, 6.353], [4.836, 3.869, 9.687], [1.288, 2.664, 10.107], [4.544, 11.25, 0.759], [9.546, 5.533, 4.519], [1.871, 5.615, 6.169]], "Si": [[7.516, 10.979, 7.677], [4.63, 7.897, 2.092], [3.399, 5.986, 6.453], [8.514, 10.863, 10.541], [5.944, 10.519, 1.146], [4.108, 8.871, 7.538], [10.357, 2.988, 6.769], [5.098, 0.125, 6.419], [7.758, 2.804, 7.701], [5.305, 4.461, 8.267], [6.546, 7.367, 8.681], [0.932, 1.898, 8.758], [2.417, 6.143, 0.718], [7.185, 4.183, 1.442], [7.338, 8.744, 5.371], [9.885, 7.067, 4.53], [0.288, 7.751, 1.974], [10.827, 2.613, 2.536], [4.093, 1.477, 1.217], [0.406, 8.967, 5.728], [1.65, 10.442, 7.83], [6.896, 11.176, 3.942], [2.544, 1.555, 6.383], [5.711, 6.448, 4.609], [2.217, 9.478, 3.392]], "Ti": [[10.154, 0.507, 4.548], [9.388, 2.912, 10.562], [2.282, 1.619, 3.255], [8.182, 4.521, 3.714], [0.035, 6.134, 9.785], [1.484, 3.076, 0.61]]}}, "structure_relaxed_by_dft": {"cubic_cell_side_angstrom": 11.197, "positions_angstrom": {"B": [[10.008, 8.472, 10.872], [5.193, 3.692, 10.941], [8.49, 7.658, 9.163], [0.737, 5.228, 6.819]], "O": [[10.557, 1.673, 5.8], [3.425, 7.44, 7.081], [9.571, 3.096, 3.415], [6.371, 0.167, 2.397], [4.872, 2.475, 0.266], [10.425, 4.735, 10.324], [5.416, 8.465, 8.365], [10.855, 7.758, 0.452], [9.797, 7.748, 9.646], [8.19, 3.329, 0.521], [6.877, 3.271, 2.81], [9.499, 9.673, 11.125], [11.125, 1.035, 3.036], [2.415, 1.537, 0.98], [1.128, 9.061, 2.271], [1.151, 3.143, 2.636], [5.938, 4.577, 0.478], [8.731, 3.487, 6.59], [5.562, 6.922, 3.075], [1.906, 2.434, 7.58], [6.71, 9.551, 4.08], [2.253, 2.238, 4.938], [10.373, 7.458, 3.019], [10.749, 2.742, 0.903], [2.641, 4.468, 0.713], [1.876, 0.084, 6.449], [3.817, 6.927, 1.027], [10.893, 7.459, 5.619], [7.389, 7.601, 10.005], [8.247, 10.329, 8.942], [8.151, 3.223, 9.141], [3.926, 4.794, 7.366], [1.769, 8.839, 4.855], [8.549, 7.945, 4.761], [0.406, 5.814, 8.028], [9.226, 1.058, 10.517], [6.738, 5.201, 4.771], [7.082, 10.713, 0.02], [10.599, 2.46, 8.262], [5.633, 8.892, 1.315], [1.733, 6.402, 10.483], [8.02, 1.224, 7.348], [8.363, 0.455, 4.119], [8.007, 5.346, 2.187], [2.393, 11.013, 3.478], [5.913, 11.191, 7.79], [0.613, 9.239, 7.295], [3.631, 8.703, 3.009], [2.976, 9.701, 8.361], [5.919, 0.588, 5.09], [8.063, 7.483, 7.869], [4.082, 1.374, 6.659], [7.684, 9.807, 6.467], [0.975, 0.276, 8.86], [6.142, 7.596, 5.668], [4.438, 9.842, 6.24], [10.655, 10.076, 5.034], [4.183, 5.972, 5.036], [6.182, 3.338, 7.459], [4.03, 1.844, 2.762], [1.364, 6.456, 1.88], [6.049, 5.838, 8.386], [0.027, 4.192, 6.316], [4.797, 3.933, 9.664], [1.218, 2.678, 10.069], [4.509, 11.169, 0.719], [9.479, 5.479, 4.516], [1.818, 5.625, 6.104]], "Si": [[7.5, 10.913, 7.64], [4.663, 7.846, 2.101], [3.347, 5.969, 6.404], [8.507, 10.825, 10.478], [5.924, 10.47, 1.115], [4.079, 8.844, 7.493], [10.274, 2.979, 6.708], [5.075, 0.148, 6.398], [7.697, 2.802, 7.656], [5.246, 4.442, 8.21], [6.53, 7.329, 8.586], [0.881, 1.91, 8.716], [2.459, 6.087, 0.721], [7.147, 4.135, 1.485], [7.287, 8.705, 5.321], [9.813, 7.017, 4.481], [0.331, 7.694, 1.965], [10.777, 2.59, 2.545], [4.064, 1.455, 1.175], [0.386, 8.913, 5.709], [1.619, 10.409, 7.798], [6.836, 11.15, 3.913], [2.524, 1.575, 6.364], [5.686, 6.391, 4.61], [2.248, 9.416, 3.412]], "Ti": [[10.111, 0.509, 4.501], [9.351, 2.94, 10.499], [2.287, 1.61, 3.253], [8.119, 4.42, 3.791], [0.063, 6.134, 9.749], [1.468, 3.07, 0.62]]}}, "run_times": ["melt and quench on the learned potential PET-MAD-S 1.6 (with VASP's single points, to correct its pressure), 6 runs (97 to 103 atoms): 7,394 to 7,955 s each on 4 vCPUs (AMD EPYC, Intel Xeon).", "r²SCAN+rVV10 relaxation in VASP, 6 runs (97 to 103 atoms): 425 to 1,317 s each on 16 vCPUs (AMD EPYC).", "r²SCAN response to a field in VASP, 4 runs (97 to 103 atoms): 1,004 to 1,647 s each on 16 vCPUs (AMD EPYC, Intel Xeon).", "r²SCAN+rVV10 force constants in VASP, 4 runs (97 to 103 atoms): 687 to 1,005 s each on 16 vCPUs (AMD EPYC).", "r²SCAN+rVV10 elastic constants in VASP, 6 runs (97 to 103 atoms): 813 to 1,716 s each on 16 vCPUs (AMD EPYC, Intel Xeon).", "HSE06 levels in VASP, 4 runs (97 to 103 atoms): 143 to 294 s each on 16 vCPUs (AMD EPYC, Intel Xeon).", "r²SCAN optical spectrum in VASP, 4 runs (97 to 103 atoms): 416 to 767 s each on 16 vCPUs (AMD EPYC, Intel Xeon).", "r²SCAN response to a field in VASP (again, by damped steps, as the Born charges had missed their sum rule), 3 runs (97 to 103 atoms): 2,456 to 3,019 s each on 16 vCPUs (AMD EPYC)."]}